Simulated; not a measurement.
{"formula": "BaNiF4", "space_group": "Cmc2_1", "property": "relaxed structure and ground state", "method": {"name": "revPBE+D3", "program": "dft", "in_general": "The crystal is relaxed with density functional theory in a plane-wave PAW code, using revPBE+D3, with spin. That is revPBE, a GGA functional, with the D3(BJ) correction for dispersion forces. DFT starts from a learned potential's guess (PET-MAD or PET-OMat) where that lies near the starting structure, and from the starting structure too where the guess goes far. A few collinear magnetic orders are tried wherever a moment survives, and the relaxation keeps the starting symmetry unless such an order lowers it. All this is at 0 K, for perfectly ordered crystals, without zero-point energy, spin–orbit coupling or a Hubbard U."}, "values": {"volume_Å3_per_atom": 15.25, "density_g_per_cm3": 4.94, "formation_energy_eV_per_atom": -2.748, "band_gap_eV": 1.71, "least_direct_gap_eV": 1.71, "magnetic_order": "antiferromagnetic", "net_spin_moment_μB_per_formula_unit": 0.0, "largest_atomic_spin_moment_μB": 1.6}, "structure": {"cell": {"a": 4.212, "b": 14.788, "c": 5.876}, "sites": [["Ba", "4a", 0, 0.1467, 0], ["Ni", "4a", 0, 0.4128, 0.041], ["F", "4a", 0, 0.0816, 0.5472], ["F", "4a", 0, 0.3013, 0.2365], ["F", "4a", 0, 0.3355, 0.765], ["F", "4a", 0, 0.4733, 0.3571]], "relaxed_in": "revPBE+D3", "starting_structure": "a measured one from the Crystallography Open Database", "before_relaxation": {"space_group": "Cmc2_1", "cell": {"a": 4.159, "b": 14.492, "c": 5.808}, "sites": [["Ba", "4a", 0, 0.1458, 0], ["Ni", "4a", 0, 0.4122, 0.0363], ["F", "4a", 0, 0.0798, 0.5411], ["F", "4a", 0, 0.302, 0.2384], ["F", "4a", 0, 0.3329, 0.7665], ["F", "4a", 0, 0.4757, 0.3497]]}}, "measured": ["Measured at an unlisted temperature: a = 4.159 Å, b = 14.492 Å and c = 5.808 Å (Kim et al., Journal of the American Chemical Society, 2010; COD 4103705). The relaxed volume is 4.5% larger. In the measured cell, the relaxed fractional coordinates put every atom within 0.05 Å of its measured place."], "notes_on_the_results": {"notes": ["Relaxed BaNiF₄: space group Cmc2_1, 12 atoms in the primitive cell, 15.25 Å³ per atom, 4.94 g/cm³", "Neighbours: Ba has 11 F at 2.63 to 3.39 Å [2 more F at 3.93 Å]. Ni has 6 F at 1.98 to 2.11 Å [NiF₆ octahedron, angles 81 to 97°]. F1 has 2 Ni at 2.11 Å (175° apart) and 3 Ba (1 at 2.83, 1 at 3.36 and 1 at 3.39 Å). F2 has 1 Ni at 2.01 Å and 3 Ba (1 at 2.68 and 2 at 2.72 Å). F3 has 1 Ni at 1.98 Å and 3 Ba (2 at 2.63 and 1 at 3.12 Å). F4 has 2 Ni at 2.00 and 2.06 Å (148° apart) and 2 Ba at 2.88 Å. The shortest Ba–Ni distance is 3.53 Å and Ni–Ni 3.91 Å.", "Formation energy: −2.748 eV per atom, from bcc Ba (space group Im-3m), ferromagnetic fcc Ni (space group Fm-3m) and F₂ molecules.", "Magnetism: antiferromagnetic, with no net moment. Spins are opposed in all of the Ni–Ni pairs at 3.91 Å and in all at 4.21 Å. The spins form alternating (112) layers, 2.4 Å apart. The pairs that F bridges at over 140° are Ni–F–Ni at 3.91 Å (148°) and 4.21 Å (175°), all opposed. The moments within atomic spheres, whose radii are about 0.4 of each atom's shortest bond and so grow with it, are Ni ±1.60, F2 ±0.05, F3 ±0.05 μB.", "This is the lowest state found from nine collinear starts. On the structure relaxed from parallel spins, rougher runs with fewer k-points give the states these energies in meV per Ni, by the share of Ni–Ni pairs that are opposed: this order (all at 3.91 Å, all at 4.22 Å and half at 6.03 Å), −66; half at 3.91 Å, all at 4.22 Å and half at 6.03 Å, −58; none at 3.91 Å, all at 4.22 Å and half at 6.03 Å, −48; all at 3.91 Å, none at 4.22 Å and none at 6.03 Å, −20; parallel, 0. With each relaxed and with the full k-points, this state lies 71 meV per Ni below parallel spins. The list leaves out further states, from −20 up.", "Band gap (revPBE+D3): 1.71 eV, direct. That is in the zone of the magnetic cell, which is twice as large as the crystal's primitive cell and folds its bands."]}, "run_times": {"this_calculation": ["revPBE+D3 single point, 13 runs: from 6 s (12 atoms, 36 k-points, light settings) to 60 s (12 atoms, 200 k-points, spin-polarised) on 4 vCPUs, summing to 3.9 min.", "revPBE+D3 single point (24 atoms, 120 k-points, spin-polarised): 18 s on 16 vCPUs (AMD EPYC).", "revPBE+D3 relaxation (12 atoms, 48 k-points, spin-polarised, 6 steps): 23 s on 4 vCPUs (AMD EPYC).", "revPBE+D3 relaxation (24 atoms, 24 k-points, spin-polarised, 6 steps): 14 s on 16 vCPUs (Intel Xeon).", "revPBE+D3 single point with band energies, 2 runs (24 atoms, 120 k-points, spin-polarised): 37 s (bands at 47 k-points) and 3.8 min (bands at 85 k-points) on 16 vCPUs.", "s-dftd3, D3 dispersion energies at several volumes (12 atoms): 1 s on 4 vCPUs (Intel Xeon).", "Together these used 97 vCPU-minutes."]}}